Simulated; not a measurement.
{"formula": "KNaAmTaO5", "space_group": "P4/nmm", "property": "magnetic ground state among collinear orders", "method": {"name": "r²SCAN", "program": "dft", "known_error": "On compounds of Ce, Yb and the actinides in our tests, it told rightly whether a magnet has a net moment or is an antiferromagnet in 29 of 41, and gave moments to 30 of 43 that have no magnetic order."}, "notes": ["The moments are spins alone, and a site's is that within a sphere whose radius is about 0.4 of its atom's shortest bond.", "The values with spin–orbit coupling rest on a further run, with no atom moved and the spins started along c. All the others leave it out.", "Nearly all the compounds of Am from which the hull is built are copies of like elements' compounds, so a missing competing phase is likelier than usual.", "A partly filled 5f shell has several states in r²SCAN, and a calculation can end in one that is up to 0.1 eV per atom above the lowest, with another gap and another ranking of the magnetic orders. In our tests against measurement, r²SCAN bound trivalent americium too weakly, by about 0.8 eV for each Am atom, and tetravalent by 0.4. So it can make americium divalent where it really isn't.", "The moments on americium are the spins alone, without the orbital moment. In trivalent americium, the usual kind, the orbital moment cancels the spin, so americium may really have no moment.", "r²SCAN puts the filled 5f levels of americium too high and the empty ones too low, so the real gap may be much wider than r²SCAN's, as it was by 1.5 to 2 eV in our tests of three dioxides.", "With spin–orbit coupling a gap in r²SCAN is usually too narrow, so it needn't be nearer the real one than the gap without."], "caution": "Some of these results are doubtful; see the notes after them.", "structure": {"origin_choice": 2, "cell": {"a": 5.716, "c": 8.224}, "sites": [["K", "2a", 0.75, 0.25, 0], ["Na", "2c", 0.25, 0.25, 0.242], ["Am", "2b", 0.75, 0.25, 0.5], ["Ta", "2c", 0.25, 0.25, 0.742], ["O", "2c", 0.25, 0.25, 0.9659], ["O", "8j", 0.0192, 0.0192, 0.6714]], "relaxed_in": "r²SCAN", "starting_structure": "a guess, made by putting other elements into another crystal's structure, with its cell estimated from like compounds, by learned potentials and a fit to DFT's volumes"}, "values": {"magnetic_order": "antiferromagnetic", "kind_of_order_is_decided_in_this_method": true, "net_moment_μB_per_formula_unit": 0.0, "site_moments_μB": {"Am": [5.55, -5.55]}, "with_spin_orbit": {"sizes_of_spin_moments_μB": {"Am": 5.37}}, "without_it_on_the_same_k_points": {"sizes_of_spin_moments_μB": {"Am": 5.55}}, "list_of_orders": [{"order": "spins opposed in all of the Am–Am pairs at 4.04 Å, none at 5.72 Å and all at 8.22 Å", "energy_meV_per_magnetic_atom": -5.4}, {"order": "the ground state's order (spins opposed in all of the Am–Am pairs at 4.04 Å, none at 5.72 Å and none at 8.22 Å)", "energy_meV_per_magnetic_atom": -5.4}, {"order": "spins opposed in half of the Am–Am pairs at 4.04 Å, all at 5.72 Å and none at 8.22 Å", "energy_meV_per_magnetic_atom": -3.5}, {"order": "spins opposed in half of the Am–Am pairs at 4.04 Å, all at 5.72 Å and all at 8.22 Å", "energy_meV_per_magnetic_atom": -3.5}, {"order": "parallel spins", "energy_meV_per_magnetic_atom": 0}]}, "ground_state": {"method": "r²SCAN", "program": "dft", "energy_above_hull_meV_per_atom": 0}, "notes_on_the_results": {"notes": ["By their coarse meshes of k-points, the list's energies can be several meV off.", "Spins are opposed in all of the Am–Am pairs at 4.04 Å and in none at 5.72 Å. The spins form alternating (100) layers, 2.9 Å apart.", "This is the lowest state found from eight collinear starts. The list's distances and energies, per Am, are from rougher runs with fewer k-points, on the structure relaxed from parallel spins. With the full k-points, and relaxed only where that promised a gain, this state lies 5.4 meV per Am below parallel spins. Relaxing this order promised next to no gain, so its structure is the one to which the parallel start relaxed. The list leaves out further states, from −3.1 up."]}}